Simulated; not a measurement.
{"material": "amorphous Ge₁₇Te₆₄Se₁₉", "nominal_atomic_percent": {"Ge": 17.0, "Se": 19.0, "Te": 64.0}, "how_its_cells_were_made": "A learned potential (a NEP) cooled 6 melts of about 100 atoms (starting temperature 1200 K) at 0.7 K/ps, under 0.3 GPa, and another, PET-MAD, annealed them. VASP, in r²SCAN+rVV10 without spin, then relaxed each glass's atoms and volume at 0 K. The melts were cooled under a load, which was chosen to bring six trial glasses near their measured densities. So fast a quench leaves more disorder than a real glass has, and the composition may really crystallise or unmix.", "cell": "Number 4 of 6. One cell's values scatter about the glass's.", "atoms_in_the_cell": {"Ge": 17, "Se": 19, "Te": 64}, "structure": {"method": "A learned potential's quench, last relaxed in r²SCAN+rVV10 by our DFT code.", "cubic_cell_side_angstrom": 15.089, "positions_angstrom": {"Ge": [[2.72, 7.99, 8.77], [10.56, 5.72, 3.12], [4.87, 7.31, 14.15], [11.9, 4.63, 7.54], [7.87, 5.19, 7.06], [3.47, 7.07, 2.47], [1.01, 7.03, 14.37], [14.52, 6.32, 8.73], [6.47, 7.84, 9.39], [2.19, 9.62, 6.14], [13.14, 5.01, 0.33], [5.84, 13.89, 9.24], [4.14, 12.63, 11.69], [5.19, 10.8, 8.15], [1.46, 11.22, 3.56], [4.65, 10.43, 1.66], [12.3, 7.73, 13.26]], "Se": [[1.67, 6.05, 9.57], [11.56, 8.08, 11.0], [3.02, 11.72, 5.34], [3.78, 7.91, 6.63], [0.72, 9.09, 4.38], [14.48, 8.66, 13.69], [4.4, 8.72, 10.29], [1.35, 7.72, 1.52], [2.38, 11.16, 1.34], [4.74, 8.86, 3.43], [1.22, 9.8, 8.32], [11.61, 5.47, 13.65], [4.93, 5.92, 1.0], [5.94, 12.35, 2.13], [0.14, 4.86, 14.22], [2.82, 7.09, 12.89], [7.75, 8.03, 11.41], [3.5, 13.95, 9.79], [13.22, 4.66, 9.72]], "Te": [[8.0, 11.61, 3.87], [7.46, 9.42, 7.62], [1.14, 14.23, 6.46], [5.85, 5.42, 8.72], [8.68, 14.39, 3.44], [14.01, 12.55, 7.0], [4.11, 1.99, 7.77], [12.79, 2.6, 1.23], [1.06, 1.47, 14.19], [2.84, 5.47, 4.4], [7.07, 3.01, 13.87], [2.07, 14.11, 15.05], [14.86, 12.92, 9.67], [6.51, 6.07, 12.51], [10.56, 11.73, 5.5], [12.94, 11.52, 11.06], [5.15, 14.82, 4.04], [9.94, 6.44, 8.06], [6.25, 13.11, 6.81], [11.68, 0.69, 6.35], [10.52, 2.39, 8.61], [12.75, 6.88, 2.13], [7.7, 14.24, 12.68], [9.99, 2.32, 12.43], [3.83, 2.96, 11.13], [9.21, 14.36, 6.65], [13.65, 8.68, 9.62], [9.68, 10.9, 13.21], [0.46, 12.64, 13.27], [13.51, 3.44, 3.8], [8.19, 2.57, 6.97], [5.02, 14.11, 13.68], [6.35, 11.65, 10.57], [9.37, 12.65, 0.2], [9.6, 4.41, 10.58], [12.97, 10.76, 2.29], [9.75, 13.46, 9.27], [5.24, 2.28, 5.27], [7.36, 0.63, 10.32], [13.95, 5.88, 6.22], [11.29, 11.24, 8.28], [1.69, 3.21, 7.23], [7.13, 6.07, 4.7], [9.05, 4.99, 1.11], [11.5, 13.76, 12.15], [2.36, 10.85, 12.43], [5.79, 9.7, 14.54], [1.49, 4.1, 2.37], [7.54, 1.17, 0.79], [10.7, 8.94, 14.93], [14.82, 1.31, 7.59], [14.45, 12.78, 3.49], [9.31, 7.76, 4.25], [13.35, 0.47, 11.01], [4.23, 1.09, 1.79], [7.56, 3.31, 2.71], [1.75, 1.5, 3.08], [12.72, 2.54, 12.75], [10.9, 3.54, 4.74], [1.38, 1.48, 11.51], [4.36, 3.64, 13.72], [11.35, 14.56, 3.02], [11.7, 14.16, 0.11], [12.06, 9.46, 4.56]]}}, "density": {"method": "The volume that VASP's r²SCAN+rVV10 gave after the learned potential's quench.", "known_error": "It was about 4% under the measured density in 32 chalcogenide glasses and films.", "g_per_cm3": 5.27}, "thermal_conductivity": {"method": "Calculated by the harmonic theory of Allen and Feldman, in r²SCAN+rVV10 without spin, by our plane-wave PAW DFT code. That relaxed the cell's atoms again at its volume, to 0.003 eV/Å, and found its force constants by perturbation theory, at 300 eV and Γ. They were interpolated to 4×4×4 wavevectors. The long-ranged forces of the Born charges are left out in this cell, where the filled and empty levels at that k-point, which may be a defect's, lie within 0.5 eV, and the levels there are smeared by 0.05 eV. A mode's diffusivity sums its couplings to the others by the heat flux, and we gave that sum's delta function a Gaussian's standard deviation of 0.28 meV, which is four spacings of the lower half of the modes. The modes have Bose–Einstein statistics, and the structure is frozen at every temperature. Anharmonicity, the long free paths of sound waves, any electrons' heat and a film's interfaces are left out.", "known_error": "It usually reads low, and it failed its check on changes. For about 35 chalcogenide glasses and films at room temperature, it gave a median of about 0.75 of the measured value, and 0.6 to 1.15 for eight in ten. Most bulk selenides read about 0.7, as did Ge₂Sb₂Te₅, the best-measured film, while one laboratory's films and two Te-rich glasses mostly read high. It followed the changes among bulk Ge–Ga–Se glasses, but among like tellurides it did worse than assuming none. Other temperatures are unchecked, and many such glasses soften or crystallise below 600 K.", "cautions": ["Some of these results are doubtful; see the notes after them."], "at_300_k_w_per_m_k": 0.128, "along_x_y_and_z_at_300_k_w_per_m_k": [0.121, 0.124, 0.139], "by_temperature_w_per_m_k": {"100 K": 0.121, "150 K": 0.125, "200 K": 0.127, "250 K": 0.128, "300 K": 0.128, "400 K": 0.129, "500 K": 0.129, "600 K": 0.129}, "notes_on_the_results": {"cautions": ["In this cell, some interpolated modes away from Γ are imaginary, and are left out."]}}, "run_times": ["r²SCAN+rVV10 relaxation, perturbation theory and Allen–Feldman sums in our DFT code (100 atoms): 3,336 s on 16 vCPUs (AMD EPYC)."]}